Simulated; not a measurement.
{"series": "Single impacts of Ar at 25 eV on bare TiN(100), after 2.8 exchanges per nm² of N for 3 Cl, along the normal", "what_changes": "the aim", "about": "These values are gathered from the members' own records, and the series may have further members that aren't given here. A pair of members is compared in the methods that have both. The methods disagree on it if two put it in opposite orders, each by more than any stated margin, and it's otherwise too close to tell if one is within that margin. Signs are counted likewise. A percentage is null where the mean size is within the margin. Agreement between methods doesn't show that they're right.", "quantities": [{"quantity": "the share of its energy that the projectile takes away, in %", "methods_and_checks": ["Each value is from one trajectory of a neutral atom into a slab at rest, by Born–Oppenheimer dynamics in VASP in the functional that is named. It hasn't been checked against measurements. The periodic cells are small, which can change what leaves and the damage. Such cells were tested against much larger ones with Ar, on a learned potential. Where either cell lost an atom off its top, both lost as many in about 70%. The counts of broken bonds differed by 28% of their mean. Bonds are judged by distance."], "members": [{"member": "a point 0.1 Å from the highest Ti atom", "note": "In r²SCAN: The Ar is reflected, and keeps 3.15 eV (12.6% of its energy). Nothing else leaves within 264 fs. No bond is left broken or new.", "r²SCAN": 12.6}, {"member": "point 1 of an evenly scattered sequence", "note": "In r²SCAN: The Ar is reflected, and keeps 3.26 eV (13.1% of its energy). Nothing else leaves within 531 fs. No bond is left broken or new.", "r²SCAN": 13.1}]}, {"quantity": "the projectile's greatest depth beneath the host's highest atom, in Å", "methods_and_checks": ["Each value is from one trajectory of a neutral atom into a slab at rest, by Born–Oppenheimer dynamics in VASP in the functional that is named. It hasn't been checked against measurements."], "members": [{"member": "a point 0.1 Å from the highest Ti atom", "r²SCAN": -1.32}, {"member": "point 1 of an evenly scattered sequence", "r²SCAN": 1.89}]}, {"quantity": "the greatest kinetic energy of any of the slab's atoms, in eV", "methods_and_checks": ["Each value is from one trajectory of a neutral atom into a slab at rest, by Born–Oppenheimer dynamics in VASP in the functional that is named. It hasn't been checked against measurements."], "members": [{"member": "a point 0.1 Å from the highest Ti atom", "r²SCAN": 13.36}, {"member": "point 1 of an evenly scattered sequence", "r²SCAN": 3.79}]}, {"quantity": "the potential energy at the step with the greatest force on the projectile, in eV", "methods_and_checks": ["Single points in VASP on structures from one r²SCAN trajectory for each member, counted from the slab at rest and the projectile far away. All the methods share those structures, and what an impact leaves is partly chance, so their agreement doesn't make a jump between members a trend. No such energy has been checked against a measurement."], "members": [{"member": "a point 0.1 Å from the highest Ti atom", "r²SCAN": 16.0, "r²SCAN+rVV10": 15.83, "PBEsol": 15.1, "RPBE": 16.54}, {"member": "point 1 of an evenly scattered sequence", "r²SCAN": 12.46, "r²SCAN+rVV10": 12.18, "PBEsol": 11.24, "RPBE": 13.21}], "agreement": {"margin": 0.2, "all methods": {"on_each_member's_sign": {"agree": 2, "disagree": 0}, "on_each_pair's_order": {"agree": 1, "disagree": 0}}, "r²SCAN+rVV10 against r²SCAN": {"on_each_member's_sign": {"agree": 2, "disagree": 0}, "on_each_pair's_order": {"agree": 1, "disagree": 0}, "mean_difference": -0.225, "mean_absolute_difference_as_percent_of_the_mean_size": 1.6, "mean_absolute_difference_in_changes_between_members_as_percent_of_their_mean_size": 3.1}, "PBEsol against r²SCAN": {"on_each_member's_sign": {"agree": 2, "disagree": 0}, "on_each_pair's_order": {"agree": 1, "disagree": 0}, "mean_difference": -1.06, "mean_absolute_difference_as_percent_of_the_mean_size": 7.4, "mean_absolute_difference_in_changes_between_members_as_percent_of_their_mean_size": 9.0}, "RPBE against r²SCAN": {"on_each_member's_sign": {"agree": 2, "disagree": 0}, "on_each_pair's_order": {"agree": 1, "disagree": 0}, "mean_difference": 0.645, "mean_absolute_difference_as_percent_of_the_mean_size": 4.5, "mean_absolute_difference_in_changes_between_members_as_percent_of_their_mean_size": 5.9}}}]}